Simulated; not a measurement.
{"formula": "ZrTi3C2Sb2", "space_group": "P3m1", "property": "Mössbauer parameters", "of": {"nucleus": "121Sb"}, "method": {"name": "r²SCAN", "program": "dft", "known_error": "In our tests its isomer shifts missed 16 measured ones by 0.5 mm/s on average, and its quadrupole couplings missed 83 measured ones of various elements, three of them Sb's, by 10% in the median."}, "notes": ["The parameters are for atoms at rest. Velocities are for the γ ray of 37.13 keV. The coupling is eQVzz, for the ground level's tabulated quadrupole moment Q of −543 mb (Stone, IAEA, INDC(NDS)-0833, 2021). A site's number counts its element's sites in the structure's order.", "The isomer shift is against InSb, from the density at the nucleus by a straight line that is fitted to the measured shifts of 16 sites. In our tests that line put InSb itself at +0.47 mm/s, and not at zero. How well it ranks similar crystals hasn't been tested.", "Spin–orbit coupling is left out, which can move the gradients at and beside Sb. In our tests it moved some heavy elements' by next to nothing, and Bi's in Bi₂Se₃ by over half."], "structure": {"cell": {"a": 3.295, "c": 13.347}, "sites": [["Zr", "1a", 0, 0, 0], ["Ti", "1a", 0, 0, 0.3394], ["Ti", "1b", "1/3", "2/3", 0.4999], ["Ti", "1b", "1/3", "2/3", 0.8247], ["C", "1c", "2/3", "1/3", 0.4197], ["C", "1c", "2/3", "1/3", 0.9034], ["Sb", "1a", 0, 0, 0.6623], ["Sb", "1b", "1/3", "2/3", 0.1774]], "relaxed_in": "r²SCAN", "starting_structure": "a calculated one from the Open Quantum Materials Database"}, "values": {"sites": {"Sb1": {"isomer_shift_mm_per_s": 0.02, "quadrupole_coupling_mm_per_s": 11.01, "Vzz_1e21_V_per_m2": -25.1, "asymmetry": 0, "Vzz_axis": "along c"}, "Sb2": {"isomer_shift_mm_per_s": -0.05, "quadrupole_coupling_mm_per_s": 10.9, "Vzz_1e21_V_per_m2": -24.9, "asymmetry": 0, "Vzz_axis": "along c"}}, "mean_isomer_shift_mm_per_s": -0.02}, "ground_state": {"method": "r²SCAN", "program": "dft", "energy_above_hull_meV_per_atom": 59, "magnetic_order": "none"}, "notes_on_the_results": {"notes": ["By Löwdin's projections, Sb1's valence shell holds 1.64 s and 3.63 p electrons, of which the p orbital along the axis of Vzz holds 1.39 electrons, and the two across it 1.12 each on average; Sb2's valence shell holds 1.62 s and 3.58 p electrons, of which the p orbital along the axis of Vzz holds 1.37 electrons, and the two across it 1.11 each on average. These counts move charge from anions to cations, so they compare only between sites with like neighbours, and to about 0.03 electron. In our tests such counts followed large changes of a gradient, but not always those of about 10%. In a few test crystals an s electron was worth about −19 mm/s of shift, and a p electron +1."]}, "run_times": {"this_property": ["r²SCAN single point with electric field gradients, 2 runs (8 atoms): 14 s (1,805 k-points) and 26 s (3,750 k-points) on 16 vCPUs (AMD EPYC).", "r²SCAN single point (8 atoms, 900 k-points): 38 s on 4 vCPUs (AMD EPYC).", "Together these used 13 vCPU-minutes."]}}